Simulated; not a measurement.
{"formula": "Sr2YTaO6", "space_group": "C2/m", "property": "elastic stiffness", "method": {"name": "r²SCAN, from the stresses under strains of about 1% with the atoms relaxed, at 0 K", "program": "dft", "known_error": "In our tests of r²SCAN on semiconductors and insulators without moments, the bulk modulus was typically 6% from the measured one (167 crystals), and the shear modulus 4%, mostly too high (57)."}, "notes": ["The constants are the independent ones, in Voigt's notation, with x along a and y in the plane of a and b.", "The first three moduli are a polycrystal's, as Hill's means of Reuss's and Voigt's bounds, and they give the sound speeds and the Debye temperature. The hydrostatic bulk modulus is a single crystal's, in the limit of zero pressure. The minimum conductivity is Cahill's estimate of what vibrations alone would carry in the same solid fully disordered, at high temperature, and isn't the crystal's.", "An elastically stable crystal can still have unstable vibrations.", "The values leave out spin–orbit coupling.", "The remaining notes are on the crystal's structure and ground state.", "In a wide-gap oxide of Ti, V, Nb, Ta, Mo or W, the gap in r²SCAN is typically 0 to 15% below the measured edge of absorption, by our tests."], "values": {"bulk_modulus_GPa": 150, "shear_modulus_GPa": 73.4, "young_modulus_GPa": 189, "poisson_ratio": 0.29, "elastically_stable": true, "elastic_constants_GPa": {"C11": 267, "C12": 72.1, "C13": 108, "C22": 254, "C23": 109, "C33": 260, "C44": 69.1, "C55": 89.2, "C66": 55.4, "C15": 7.0, "C25": -17.5, "C35": -20.9, "C46": -7.6}, "density_g_per_cm3": 6.36, "hydrostatic_bulk_modulus_GPa": 149, "bulk_modulus_bounds_GPa": [149, 151], "shear_modulus_bounds_GPa": [71.3, 75.5], "universal_anisotropy_index": 0.3, "bulk_over_shear_modulus": 2.05, "young_moduli_along_x_y_z_GPa": [215, 204, 185], "linear_compressibilities_along_x_y_z_per_TPa": [2.27, 2.53, 1.9], "longitudinal_sound_speed_km_per_s": 6.25, "transverse_sound_speed_km_per_s": 3.4, "mean_sound_speed_km_per_s": 3.79, "debye_temperature_K": 467, "minimum_lattice_thermal_conductivity_W_per_m_K": 1.2}, "structure": {"cell": {"a": 10.05, "b": 5.848, "c": 5.878, "beta": 125.07}, "sites": [["Sr", "4i", 0.2481, 0, 0.7352], ["Y", "2a", 0, 0, 0], ["Ta", "2d", 0, 0.5, 0.5], ["O", "4i", 0.2665, 0, 0.1781], ["O", "8j", 0.0493, 0.2617, 0.316]], "relaxed_in": "r²SCAN", "starting_structure": "a calculated one from the Alexandria database"}, "ground_state": {"method": "r²SCAN", "program": "dft", "energy_above_hull_meV_per_atom": 7, "magnetic_order": "none"}, "notes_on_the_results": {"notes": ["The remaining notes are on the crystal's structure and ground state.", "The crystal lies 7 meV per atom above another structure of this formula, a measured one (COD 2100266) in space group P2_1/c."]}, "run_times": {"this_property": ["r²SCAN relaxation in a fixed cell for the elastic constants, 9 runs (10 atoms, 5×5×5 k-mesh): from 5 s (2 steps) to 10 s (4 steps) on 16 vCPUs (AMD EPYC), summing to 72 s."]}}